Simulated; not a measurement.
{"material": "Cu(001) on CoSi(001) (FeSi structure)", "family": "metal films on silicides and a germanide", "design": {"metal": "Cu(001)", "substrate": "CoSi(001)"}, "interface": "Cu(001) on CoSi(001) (FeSi structure)", "metal_structure": "fcc", "model": "A clean film on a clean face, at 0 K. It is strained to a common cell with at least six of its atoms to a layer, and never to a smaller one or a multiple of that, even where the two lattices match, so it usually meets the face at many different sites. The work of adhesion is the work to part them, or twice the metal's surface energy if that is less. The contact angle follows from it by the Young–Dupré equation.", "method": "r²SCAN+rVV10 with PAW at 450 eV, in the DFT code. The learned potential PET-MAD searched for the face's reconstruction and the film's placing, and DFT relaxed the lowest that it found, with the ceramic's lower half held and the film's outer layers rigid. There is no dipole correction. Each material's crystal and surface energy, and an insulator's band edges, were calculated once beforehand, and aren't among this design's timed runs.", "check_against_measurements": {"summary": "No measurement of wetting was found for these crystals, so the values are unchecked. On insulating oxides and halides, the same method's changes were 0.73 J/m² off, against 0.84 for predicting none.", "properties": {}}, "caution": "Some of these results are doubtful; see the notes after them.", "work_of_adhesion_J_per_m2": 3.19, "work_to_part_J_per_m2": 3.19, "work_to_part_before_sides_relax_J_per_m2": 3.45, "work_to_part_by_PET_MAD_J_per_m2": 2.65, "given_back_as_sides_relax_J_per_m2": {"film": 0.2, "ceramic": 0.06}, "contact_angle_degrees": 55, "metal_surface_energy_J_per_m2": 2.02, "ceramic_surface_energy_mean_of_both_faces_J_per_m2": 2.4, "first_layer_above_highest_ceramic_atom_angstrom": 1.83, "first_layer_to_nearest_ceramic_atom": {"Cu–Co": {"least_angstrom": 2.32, "mean_angstrom": 2.55, "film_atoms": 13, "film_atoms_near_the_least": 10, "near_means_within_angstrom": 0.35}, "Cu–Si": {"least_angstrom": 2.24, "mean_angstrom": 2.49, "film_atoms": 13, "film_atoms_near_the_least": 10, "near_means_within_angstrom": 0.35}}, "in_the_top_angstrom_of_a_cell_of_the_bare_face": "2 Si and 2 Co", "area_angstrom2": 76.6, "film_principal_strains": [-0.036, -0.036], "angle_as_laid_between_film_shortest_in_plane_bond_and_face_shortest_repeat_degrees": 33.7, "k_mesh": [3, 3, 1], "crystals": ["CoSi is indexed in P213, with a = 4.376 Å, as DFT relaxed it. It started from the Crystallography Open Database's entry 1010036, which PET-MAD relaxed first."], "structure_relaxed_by_PET_MAD": {"cell_angstrom": [[8.751, 0.0, 0.0], [0.0, 8.751, 0.0], [0.0, 0.0, 25.823]], "elements": ["Co", "Co", "Co", "Co", "Si", "Si", "Si", "Si", "Si", "Si", "Si", "Si", "Co", "Co", "Co", "Co", "Co", "Co", "Co", "Co", "Si", "Si", "Si", "Si", "Si", "Si", "Si", "Si", "Co", "Co", "Co", "Co", "Co", "Co", "Co", "Co", "Si", "Si", "Si", "Si", "Si", "Si", "Si", "Si", "Co", "Co", "Co", "Co", "Co", "Co", "Co", "Co", "Si", "Si", "Si", "Si", "Si", "Si", "Si", "Si", "Co", "Co", "Co", "Co", "Cu", "Cu", "Cu", "Cu", "Cu", "Cu", "Cu", "Cu", "Cu", "Cu", "Cu", "Cu", "Cu", "Cu", "Cu", "Cu", "Cu", "Cu", "Cu", "Cu", "Cu", "Cu", "Cu", "Cu", "Cu", "Cu", "Cu", "Cu", "Cu", "Cu", "Cu", "Cu", "Cu", "Cu", "Cu", "Cu", "Cu", "Cu", "Cu", "Cu", "Cu", "Cu", "Cu", "Cu", "Cu", "Cu", "Cu", "Cu", "Cu", "Cu", "Cu", "Cu"], "positions_angstrom": [[3.882, 2.608, 5.547], [3.882, 6.984, 5.547], [8.257, 2.608, 5.547], [8.257, 6.984, 5.547], [1.685, 1.8, 5.5], [1.685, 6.176, 5.5], [6.061, 1.8, 5.5], [6.061, 6.176, 5.5], [3.946, 0.416, 6.126], [3.946, 4.792, 6.126], [8.322, 0.416, 6.126], [8.322, 4.792, 6.126], [1.721, 3.952, 6.346], [1.721, 8.328, 6.346], [6.097, 3.952, 6.346], [6.097, 8.328, 6.346], [2.627, 1.715, 7.622], [2.627, 6.091, 7.622], [7.002, 1.715, 7.622], [7.002, 6.091, 7.622], [0.401, 2.591, 7.635], [0.401, 6.967, 7.635], [4.776, 2.591, 7.635], [4.776, 6.967, 7.635], [2.598, 3.966, 8.458], [2.598, 8.342, 8.458], [6.973, 3.966, 8.458], [6.973, 8.342, 8.458], [0.456, 0.456, 8.503], [0.456, 4.831, 8.503], [4.831, 0.456, 8.503], [4.831, 4.831, 8.503], [3.914, 2.643, 9.766], [3.912, 7.026, 9.758], [8.282, 2.641, 9.772], [8.285, 7.031, 9.763], [1.761, 1.764, 9.85], [1.77, 6.134, 9.833], [6.157, 1.763, 9.864], [6.147, 6.147, 9.826], [3.96, 0.415, 10.629], [3.977, 4.778, 10.626], [8.347, 0.415, 10.688], [8.365, 4.752, 10.668], [1.739, 3.868, 10.689], [1.726, 8.266, 10.667], [6.125, 3.886, 10.694], [6.107, 8.282, 10.68], [2.65, 1.739, 11.97], [2.661, 6.11, 11.93], [7.047, 1.762, 12.035], [7.038, 6.124, 11.908], [0.441, 2.591, 12.288], [0.409, 6.966, 12.09], [4.818, 2.61, 12.147], [4.808, 6.997, 12.141], [2.727, 3.939, 12.783], [2.677, 8.265, 12.751], [7.03, 4.056, 12.883], [6.968, 8.324, 12.84], [0.484, 0.352, 12.844], [0.551, 4.82, 12.781], [4.786, 0.439, 12.762], [4.853, 4.856, 12.733], [9.097, 10.219, 14.919], [10.334, 12.237, 14.763], [8.327, 4.989, 14.897], [10.04, 6.859, 14.389], [11.136, 9.064, 14.839], [12.56, 10.997, 14.443], [14.026, 12.888, 14.92], [11.937, 5.378, 14.627], [13.034, 7.581, 14.633], [14.671, 9.505, 14.82], [7.2, 11.536, 14.808], [15.067, 6.312, 14.392], [7.972, 8.075, 14.887], [7.482, 9.867, 16.718], [8.806, 11.943, 16.704], [6.793, 4.539, 16.738], [8.164, 6.537, 16.721], [9.554, 8.532, 16.69], [10.858, 10.626, 16.675], [12.205, 12.579, 16.61], [10.192, 5.218, 16.575], [11.53, 7.191, 16.594], [12.87, 9.235, 16.6], [14.216, 11.21, 16.663], [13.524, 5.883, 16.581], [14.879, 7.831, 16.617], [9.168, 10.236, 18.542], [10.514, 12.256, 18.542], [8.495, 4.851, 18.542], [9.841, 6.87, 18.542], [11.187, 8.89, 18.542], [12.534, 10.909, 18.542], [13.88, 12.929, 18.542], [11.861, 5.524, 18.542], [13.207, 7.544, 18.542], [14.553, 9.563, 18.542], [7.148, 11.582, 18.542], [15.226, 6.197, 18.542], [7.822, 8.217, 18.542], [7.485, 9.9, 20.323], [8.831, 11.919, 20.323], [6.812, 4.514, 20.323], [8.158, 6.534, 20.323], [9.504, 8.553, 20.323], [10.851, 10.573, 20.323], [12.197, 12.592, 20.323], [10.178, 5.187, 20.323], [11.524, 7.207, 20.323], [12.87, 9.226, 20.323], [14.217, 11.246, 20.323], [13.543, 5.86, 20.323], [14.89, 7.88, 20.323]]}, "structure_relaxed_by_DFT": {"cell_angstrom": [[8.751, 0.0, 0.0], [0.0, 8.751, 0.0], [0.0, 0.0, 25.823]], "elements": ["Co", "Co", "Co", "Co", "Si", "Si", "Si", "Si", "Si", "Si", "Si", "Si", "Co", "Co", "Co", "Co", "Co", "Co", "Co", "Co", "Si", "Si", "Si", "Si", "Si", "Si", "Si", "Si", "Co", "Co", "Co", "Co", "Co", "Co", "Co", "Co", "Si", "Si", "Si", "Si", "Si", "Si", "Si", "Si", "Co", "Co", "Co", "Co", "Co", "Co", "Co", "Co", "Si", "Si", "Si", "Si", "Si", "Si", "Si", "Si", "Co", "Co", "Co", "Co", "Cu", "Cu", "Cu", "Cu", "Cu", "Cu", "Cu", "Cu", "Cu", "Cu", "Cu", "Cu", "Cu", "Cu", "Cu", "Cu", "Cu", "Cu", "Cu", "Cu", "Cu", "Cu", "Cu", "Cu", "Cu", "Cu", "Cu", "Cu", "Cu", "Cu", "Cu", "Cu", "Cu", "Cu", "Cu", "Cu", "Cu", "Cu", "Cu", "Cu", "Cu", "Cu", "Cu", "Cu", "Cu", "Cu", "Cu", "Cu", "Cu", "Cu", "Cu", "Cu"], "positions_angstrom": [[3.882, 2.608, 5.547], [3.882, 6.984, 5.547], [8.257, 2.608, 5.547], [8.257, 6.984, 5.547], [1.685, 1.8, 5.5], [1.685, 6.176, 5.5], [6.061, 1.8, 5.5], [6.061, 6.176, 5.5], [3.946, 0.416, 6.126], [3.946, 4.792, 6.126], [8.322, 0.416, 6.126], [8.322, 4.792, 6.126], [1.721, 3.952, 6.346], [1.721, 8.328, 6.346], [6.097, 3.952, 6.346], [6.097, 8.328, 6.346], [2.627, 1.715, 7.622], [2.627, 6.091, 7.622], [7.002, 1.715, 7.622], [7.002, 6.091, 7.622], [0.401, 2.591, 7.635], [0.401, 6.967, 7.635], [4.776, 2.591, 7.635], [4.776, 6.967, 7.635], [2.598, 3.966, 8.458], [2.598, 8.342, 8.458], [6.973, 3.966, 8.458], [6.973, 8.342, 8.458], [0.456, 0.456, 8.503], [0.456, 4.831, 8.503], [4.831, 0.456, 8.503], [4.831, 4.831, 8.503], [3.918, 2.639, 9.784], [3.915, 7.023, 9.777], [8.287, 2.638, 9.792], [8.285, 7.03, 9.78], [1.758, 1.768, 9.853], [1.763, 6.137, 9.84], [6.157, 1.769, 9.867], [6.144, 6.148, 9.837], [3.953, 0.416, 10.63], [3.977, 4.779, 10.626], [8.342, 0.412, 10.687], [8.369, 4.758, 10.67], [1.744, 3.879, 10.687], [1.724, 8.276, 10.663], [6.134, 3.901, 10.701], [6.107, 8.296, 10.684], [2.646, 1.732, 11.971], [2.663, 6.109, 11.932], [7.044, 1.759, 12.028], [7.046, 6.127, 11.922], [0.434, 2.588, 12.239], [0.408, 6.97, 12.094], [4.821, 2.608, 12.124], [4.804, 6.997, 12.118], [2.752, 3.931, 12.767], [2.685, 8.252, 12.735], [7.06, 4.05, 12.875], [6.977, 8.321, 12.823], [0.505, 0.354, 12.841], [0.582, 4.818, 12.788], [4.8, 0.445, 12.759], [4.883, 4.858, 12.726], [9.097, 10.243, 14.878], [10.381, 12.221, 14.748], [8.339, 4.944, 14.876], [10.027, 6.859, 14.401], [11.141, 9.066, 14.803], [12.593, 10.977, 14.433], [14.005, 12.906, 14.907], [11.929, 5.39, 14.585], [13.045, 7.559, 14.613], [14.671, 9.491, 14.808], [7.16, 11.528, 14.797], [15.096, 6.31, 14.394], [7.973, 8.101, 14.858], [7.489, 9.869, 16.689], [8.812, 11.936, 16.668], [6.793, 4.536, 16.701], [8.169, 6.535, 16.671], [9.554, 8.537, 16.648], [10.865, 10.618, 16.644], [12.202, 12.577, 16.585], [10.195, 5.213, 16.548], [11.525, 7.192, 16.562], [12.872, 9.229, 16.576], [14.212, 11.206, 16.634], [13.517, 5.881, 16.56], [14.884, 7.822, 16.584], [9.17, 10.235, 18.499], [10.516, 12.254, 18.499], [8.497, 4.849, 18.499], [9.843, 6.869, 18.499], [11.19, 8.888, 18.499], [12.536, 10.908, 18.499], [13.882, 12.927, 18.499], [11.863, 5.522, 18.499], [13.209, 7.542, 18.499], [14.556, 9.561, 18.499], [7.15, 11.581, 18.499], [15.229, 6.196, 18.499], [7.824, 8.215, 18.499], [7.487, 9.898, 20.279], [8.833, 11.918, 20.279], [6.814, 4.512, 20.279], [8.16, 6.532, 20.279], [9.507, 8.552, 20.279], [10.853, 10.571, 20.279], [12.199, 12.591, 20.279], [10.18, 5.186, 20.279], [11.526, 7.205, 20.279], [12.872, 9.225, 20.279], [14.219, 11.244, 20.279], [13.546, 5.859, 20.279], [14.892, 7.878, 20.279]]}, "notes_on_the_results": {"known_limit": "The work to part is the strained film's, while the metal's surface energy is the unstrained one. The contact angle, the cap on the work of adhesion and any interface energy therefore mix the two, and may be biased where the strain changes the film's area by over 5%, as it does in this cell. The size of that bias wasn't calculated. "}, "run_times": ["search of a film's placings with PET-MAD (116 atoms): 112 s on 16 vCPUs (AMD EPYC).", "r²SCAN+rVV10 relaxation of a slab, 5 runs (52 to 116 atoms): 45 to 456 s each on 16 vCPUs (AMD EPYC)."]}